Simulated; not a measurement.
{"material": "Pm-3m ScPd₃(111) on Fd-3m MgCu₂(111)", "family": "joints between two conductors", "design": {"substrate": "MgCu2", "film": "ScPd3", "fit": 1}, "method": "One abrupt interface between two stoichiometric slabs in vacuum, at 0 K, with the film strained to the substrate. Indices are on the axes of each space group's standard setting. Each crystal was relaxed beforehand in r²SCAN+rVV10 in VASP. The learned potential PET-MAD ranked its faces and endings, and with D3 chose the arrangement, and but for magnetic metals and some other magnets set the film's thinning and inner displacements and each slab's far face, which DFT holds as they are. r²SCAN+rVV10 in our DFT code (PAW, 480 eV, dipole correction) relaxed up to 6 Å on each side of the interface, and the same atoms of each slab alone, for up to three pairs of endings. The values are those of the pair with the highest work of separation less the cost of its two cuts, which is the potential's less what the bare slabs gain in DFT.", "check_against_measurements": {"summary": "The works were compared with published values for 30 pairs. The 6 pairs of solid elements, whose values rest on estimated surface energies, were 0.27 J/m² off (root mean square), but the 24 of a metal on a carbide, nitride or boride, mostly measured as liquid drops and then raised by 28% (the median by which the solid metals' calculated surface energies exceed their liquids' measured surface tensions), were 1.3 J/m² too high on average, and their differences hardly beat predicting none (1.15 against 1.26 J/m²). The work functions of 41 faces, nearly all of elements, were 0.31 eV off, and 0.11 eV too low on average. Works between other compounds, and the distance, are unchecked. About a fifth of the library was added after this comparison: most of its magnets, ordered alloys and semimetals, every crystal of over 24 atoms, and those with Pr, Nd or a noble gas.", "properties": {"work of separation": {"bar": "missed, with an error in a change of 1.18 J/m², against a bar of 0.45 and 1.44 for predicting no change", "least_change_taken_as_resolved": "1.45 J/m²"}, "contact potential": {"bar": "missed, with an error in a change of 0.41 eV, against a bar of 0.30 and 0.82 for predicting no change", "least_change_taken_as_resolved": "0.45 eV"}}}, "warnings": ["Nothing tests how far the two crystals would react in time, or whether this interface could be grown. Other faces, endings or oxygen contents can give very different values."], "substrate": {"formula": "MgCu2", "space_group": "Fd-3m", "lattice_lengths_A": [6.94, 6.94, 6.94], "face": "(111)", "cells_in_the_ending": 1, "outer_planes_before_relaxing": "Cu₃, Mg at 1.5 Å, Cu at 2.0 Å, Mg at 2.5 Å", "on_the_relaxed_bare_face": "each element's outermost atom lies at a depth of 0.0 Å for Cu and 1.3 Å for Mg", "bare_work_function_eV": 4.51}, "film": {"formula": "ScPd3", "space_group": "Pm-3m", "lattice_lengths_A": [3.966, 3.966, 3.966], "face": "(111)", "cells_in_the_ending": 1, "outer_planes_before_relaxing": "ScPd₃, ScPd₃ at 2.3 Å", "on_the_relaxed_bare_face": "each element's outermost atom lies at a depth of 0.0 Å for Pd and 0.1 Å for Sc", "note": "The lattice lengths are the unstrained crystal's, and the bare levels the strained film's.", "bare_work_function_eV": 4.5}, "fit": "3 cells of ScPd₃(111) on 4 of MgCu₂(111), with [11-2] along [10-1], in 83.4 Å² and 144 atoms; the film is strained by +1.0% and +1.0% in the plane and −0.5% along its normal", "values": {"work_of_separation_J_per_m2": 3.51, "shortest_distance_across_A": 2.57, "contact_potential_eV": -0.01}, "standard_errors": {}, "definitions": {"work_of_separation_J_per_m2": "The energy to part the interface into two relaxed slabs, with the film still strained.", "shortest_distance_across_A": "The shortest distance between an atom of the substrate and one of the film.", "contact_potential_eV": "The film's work function less the substrate's, on the bare faces that join."}, "search": ["the learned potential PET-MAD, with D3's dispersion, relaxed 30 placings of 3 pairs of endings, and has a work of separation of 3.66 J/m² for this one", "MgCu₂ ends, before relaxing and in one cell of its face, in Cu₃, Mg at 1.5 Å, Cu at 2.0 Å, Mg at 2.5 Å", "ScPd₃ ends, before relaxing and in one cell of its face, in ScPd₃, ScPd₃ at 2.3 Å"], "other_endings": ["in the same DFT with MgCu₂ ending in Mg, Cu at 0.5 Å, Mg at 1.0 Å, Cu₃ at 2.5 Å, which ranks 0.33 J/m² behind: contact potential +0.48 eV and work of separation 3.19 J/m², with a bare work function of 4.02 eV for MgCu₂ and Pd–Mg nearest across (its joined cell's furthest atom, of Mg, moved 0.34 Å)", "in the same DFT with MgCu₂ ending in Mg, Cu₃ at 1.5 Å, which ranks 1.32 J/m² behind: contact potential +1.22 eV and work of separation 2.28 J/m², with a bare work function of 3.28 eV for MgCu₂ and Pd–Mg nearest across (its joined cell's furthest atom, of Mg, moved 0.64 Å)"], "bonding": "shortest distance across 2.57 Å (Pd–Cu, the film's atom first); contacts within 1.17 times their covalent radii and 0.7 Å of both atoms' shortest: Pd–Cu 43.2 per nm² at 2.57–2.92 Å, Sc–Cu 14.4 per nm² at 2.73–3.22 Å, Pd–Mg 3.6 per nm² at 2.82–2.84 Å, Sc–Mg 1.2 per nm² at 3.44 Å", "structure": {"cell_A": [[9.814, 0.0, 0.0], [-4.907, 8.499, 0.0], [0.0, 0.0, 38.4]], "symbols": "Mg Cu Mg Cu Cu Cu Mg Cu Mg Cu Cu Cu Mg Cu Mg Cu Cu Cu Mg Cu Mg Cu Cu Cu Mg Cu Mg Cu Cu Cu Mg Cu Mg Cu Cu Cu Mg Cu Mg Cu Cu Cu Mg Cu Mg Cu Cu Cu Mg Cu Mg Cu Cu Cu Mg Cu Mg Cu Cu Cu Mg Cu Mg Cu Cu Cu Mg Cu Mg Cu Cu Cu Sc Pd Pd Pd Sc Pd Pd Pd Sc Pd Pd Pd Sc Pd Pd Pd Sc Pd Pd Pd Sc Pd Pd Pd Sc Pd Pd Pd Sc Pd Pd Pd Sc Pd Pd Pd Sc Pd Pd Pd Sc Pd Pd Pd Sc Pd Pd Pd Sc Pd Pd Pd Sc Pd Pd Pd Sc Pd Pd Pd Sc Pd Pd Pd Sc Pd Pd Pd Sc Pd Pd Pd", "substrate_atoms": 72, "positions_from_the_learned_potential_A": [[4.9, 8.5, 7.35], [-0.0, 2.83, 7.77], [2.45, 1.42, 8.28], [-1.23, 3.54, 9.76], [1.22, 3.54, 9.76], [-0.0, 1.42, 9.76], [2.45, 1.42, 11.28], [4.91, 8.5, 11.75], [-0.0, 2.83, 12.23], [3.68, 0.71, 13.74], [1.22, 0.71, 13.74], [2.46, 2.84, 13.74], [0.0, 2.84, 15.2], [2.45, 1.42, 15.7], [0.0, 0.0, 16.34], [1.22, 2.15, 17.65], [-1.22, 2.14, 17.63], [-2.47, 8.48, 17.64], [7.36, 4.25, 7.35], [-2.45, 7.08, 7.77], [-0.0, 5.67, 8.28], [-3.68, 7.79, 9.76], [-1.23, 7.79, 9.76], [-2.46, 5.67, 9.76], [-0.0, 5.67, 11.28], [7.36, 4.25, 11.75], [-2.45, 7.08, 12.23], [1.23, 4.96, 13.73], [-1.23, 4.96, 13.71], [0.0, 7.09, 13.74], [-2.46, 7.08, 15.2], [-0.01, 5.65, 15.68], [-2.45, 4.25, 16.25], [-1.24, 6.38, 17.63], [-3.67, 6.38, 17.66], [-0.0, 4.24, 17.66], [-0.0, 8.5, 7.35], [4.91, 2.83, 7.77], [7.36, 1.42, 8.28], [3.68, 3.54, 9.76], [6.13, 3.54, 9.76], [4.91, 1.42, 9.76], [7.36, 1.42, 11.28], [-0.0, 8.5, 11.75], [4.91, 2.83, 12.23], [8.59, 0.71, 13.74], [6.13, 0.71, 13.73], [7.36, 2.84, 13.71], [4.91, 2.83, 15.2], [7.35, 1.44, 15.68], [-0.0, 8.5, 16.34], [6.12, 2.13, 17.66], [3.7, 2.12, 17.65], [2.44, 8.49, 17.64], [2.45, 4.25, 7.35], [2.45, 7.08, 7.77], [4.91, 5.67, 8.28], [1.23, 7.79, 9.76], [3.68, 7.79, 9.76], [2.45, 5.67, 9.76], [4.91, 5.67, 11.28], [2.45, 4.25, 11.75], [2.45, 7.08, 12.23], [6.14, 4.96, 13.71], [3.68, 4.96, 13.74], [4.91, 7.09, 13.73], [2.45, 7.08, 15.22], [4.93, 5.66, 15.68], [2.46, 4.25, 16.35], [3.68, 6.39, 17.64], [1.24, 6.37, 17.64], [4.91, 4.23, 17.63], [9.0, 1.42, 30.96], [6.53, 5.68, 31.05], [-3.29, 8.47, 31.05], [4.11, 7.08, 31.05], [5.72, 7.08, 28.84], [8.18, 2.83, 28.8], [3.27, 8.5, 28.8], [0.82, 1.41, 28.8], [7.36, 4.25, 26.54], [4.91, 8.5, 26.54], [-0.0, 2.83, 26.54], [-2.45, 7.08, 26.54], [9.0, 1.41, 24.27], [6.54, 5.66, 24.27], [-3.27, 8.5, 24.27], [4.09, 7.08, 24.27], [5.72, 7.09, 21.97], [8.17, 2.84, 22.02], [8.22, 0.0, 22.01], [0.8, 1.38, 22.01], [2.45, 1.41, 19.96], [9.81, 0.0, 19.24], [4.89, 5.66, 19.81], [7.37, 1.41, 19.81], [4.09, 4.25, 30.96], [6.53, 0.02, 31.05], [6.53, 2.81, 31.05], [4.11, 1.41, 31.05], [5.72, 1.41, 28.84], [3.27, 5.67, 28.8], [3.27, 2.83, 28.8], [5.73, 4.25, 28.8], [2.45, 7.08, 26.54], [4.91, 2.83, 26.54], [4.91, 5.66, 26.54], [7.36, 1.41, 26.54], [4.09, 4.25, 24.27], [1.64, 8.5, 24.27], [6.54, 2.83, 24.27], [4.09, 1.41, 24.27], [5.72, 1.4, 21.97], [3.25, 5.63, 22.01], [3.25, 2.87, 22.01], [5.74, 4.25, 22.02], [-2.45, 4.25, 19.68], [4.89, 2.84, 19.81], [0.0, 8.49, 19.25], [2.46, 4.26, 19.26], [-0.82, 7.08, 30.96], [1.62, 2.85, 31.05], [1.62, 5.64, 31.05], [-0.8, 4.25, 31.05], [0.81, 4.25, 28.84], [-1.64, 8.5, 28.8], [-1.64, 5.66, 28.8], [0.82, 7.08, 28.8], [2.45, 1.41, 26.54], [-0.0, 5.66, 26.54], [-0.0, 8.5, 26.54], [2.45, 4.25, 26.54], [-0.82, 7.08, 24.27], [1.64, 2.83, 24.27], [1.64, 5.66, 24.27], [-0.82, 4.25, 24.27], [0.84, 4.25, 21.98], [-1.6, 8.5, 22.01], [-1.64, 5.66, 22.02], [0.79, 7.12, 22.01], [2.45, 7.08, 19.97], [0.01, 5.68, 19.81], [-0.0, 2.81, 19.81], [-2.43, 7.1, 19.81]], "relaxed_positions_A": [[4.9, 8.5, 7.35], [-0.0, 2.83, 7.77], [2.45, 1.42, 8.28], [-1.23, 3.54, 9.76], [1.22, 3.54, 9.76], [-0.0, 1.42, 9.76], [2.45, 1.42, 11.28], [4.91, 8.5, 11.75], [0.0, 2.83, 12.23], [3.69, 0.7, 13.74], [1.23, 0.7, 13.74], [2.46, 2.84, 13.74], [0.01, 2.83, 15.23], [2.46, 1.41, 15.71], [0.0, 0.01, 16.38], [1.22, 2.14, 17.67], [-1.22, 2.14, 17.68], [-2.46, 8.48, 17.67], [7.36, 4.25, 7.35], [-2.45, 7.08, 7.77], [-0.0, 5.67, 8.28], [-3.68, 7.79, 9.76], [-1.23, 7.79, 9.76], [-2.46, 5.67, 9.76], [-0.0, 5.67, 11.28], [7.36, 4.25, 11.75], [-2.45, 7.08, 12.23], [1.23, 4.96, 13.74], [-1.22, 4.95, 13.72], [0.01, 7.08, 13.74], [-2.45, 7.08, 15.23], [-0.02, 5.65, 15.71], [-2.45, 4.25, 16.32], [-1.24, 6.37, 17.67], [-3.67, 6.38, 17.7], [0.0, 4.24, 17.7], [-0.0, 8.5, 7.35], [4.91, 2.83, 7.77], [7.36, 1.42, 8.28], [3.68, 3.54, 9.76], [6.13, 3.54, 9.76], [4.91, 1.42, 9.76], [7.36, 1.42, 11.28], [-0.0, 8.5, 11.75], [4.91, 2.83, 12.23], [8.59, 0.7, 13.74], [6.14, 0.7, 13.74], [7.37, 2.84, 13.72], [4.92, 2.82, 15.22], [7.36, 1.44, 15.71], [-0.0, 8.5, 16.38], [6.13, 2.13, 17.69], [3.71, 2.11, 17.67], [2.44, 8.49, 17.66], [2.45, 4.25, 7.35], [2.45, 7.08, 7.77], [4.91, 5.67, 8.28], [1.23, 7.79, 9.76], [3.68, 7.79, 9.76], [2.45, 5.67, 9.76], [4.91, 5.67, 11.28], [2.45, 4.25, 11.75], [2.45, 7.08, 12.23], [6.14, 4.95, 13.73], [3.68, 4.95, 13.74], [4.91, 7.08, 13.74], [2.46, 7.08, 15.24], [4.93, 5.66, 15.71], [2.46, 4.25, 16.38], [3.68, 6.39, 17.66], [1.24, 6.37, 17.66], [4.91, 4.24, 17.68], [9.0, 1.42, 31.0], [6.54, 5.69, 31.09], [-3.28, 8.48, 31.09], [4.12, 7.09, 31.09], [5.73, 7.08, 28.88], [8.18, 2.84, 28.85], [3.27, 8.5, 28.85], [0.83, 1.42, 28.85], [7.37, 4.25, 26.59], [4.91, 8.5, 26.59], [0.01, 2.84, 26.59], [-2.45, 7.09, 26.59], [9.0, 1.42, 24.31], [6.55, 5.67, 24.31], [-3.27, 8.5, 24.31], [4.09, 7.09, 24.31], [5.72, 7.09, 22.06], [8.17, 2.84, 22.04], [8.22, 0.0, 22.04], [0.8, 1.38, 22.04], [2.45, 1.42, 19.99], [9.81, -0.0, 19.2], [4.9, 5.66, 19.84], [7.37, 1.4, 19.84], [4.1, 4.25, 31.0], [6.54, 0.02, 31.09], [6.53, 2.81, 31.09], [4.12, 1.42, 31.09], [5.73, 1.42, 28.88], [3.27, 5.67, 28.85], [3.27, 2.84, 28.85], [5.73, 4.25, 28.85], [2.46, 7.09, 26.59], [4.91, 2.84, 26.59], [4.91, 5.67, 26.59], [7.37, 1.42, 26.59], [4.09, 4.25, 24.31], [1.64, 8.5, 24.31], [6.55, 2.84, 24.31], [4.09, 1.42, 24.31], [5.72, 1.39, 22.06], [3.26, 5.62, 22.04], [3.26, 2.86, 22.03], [5.74, 4.24, 22.04], [-2.45, 4.26, 19.76], [4.9, 2.84, 19.84], [0.01, 8.48, 19.22], [2.46, 4.25, 19.2], [-0.81, 7.09, 31.0], [1.63, 2.86, 31.09], [1.63, 5.65, 31.09], [-0.79, 4.25, 31.09], [0.82, 4.25, 28.88], [-1.63, 8.5, 28.85], [-1.63, 5.67, 28.85], [0.83, 7.09, 28.85], [2.46, 1.42, 26.59], [0.01, 5.67, 26.59], [0.01, 8.5, 26.59], [2.46, 4.25, 26.59], [-0.81, 7.09, 24.31], [1.64, 2.84, 24.31], [1.64, 5.67, 24.31], [-0.81, 4.25, 24.31], [0.83, 4.24, 22.06], [-1.6, 8.49, 22.03], [-1.64, 5.65, 22.03], [0.8, 7.11, 22.04], [2.46, 7.08, 20.01], [0.02, 5.67, 19.84], [-0.0, 2.81, 19.84], [-2.44, 7.09, 19.84]], "largest_force_eV_per_A": 0.012}, "run_times": ["structure search with the learned potential PET-MAD and D3 (144 atoms): 199 s on 16 vCPUs (AMD EPYC).", "r²SCAN+rVV10 relaxation of a slab in our DFT code, 7 runs (72 to 144 atoms): 40 to 359 s each on 16 vCPUs (AMD EPYC).", "r²SCAN+rVV10 single point of a slab in our DFT code, 7 runs (72 to 144 atoms): 55 to 662 s each on 16 vCPUs (AMD EPYC, Intel Xeon)."]}